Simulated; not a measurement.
{"formula": "Sc4Mg3Bi", "space_group": "C2/m", "property": "magnetic moments under pressure", "method": {"name": "r²SCAN, from cells of slightly less and more volume with the shape and atoms relaxed, at 0 K", "program": "dft", "known_error": "In our tests of r²SCAN on three strongly magnetic metals, the net moment's fall with pressure was within 12% of the measured one in two of them, but three times too small in YFe₂, and in 29 crystals whose d ln m/d ln V was 1 or more, another meta-GGA found no magnetic order in half, and typically differed by a factor of two in the rest."}, "notes": ["The values leave out spin–orbit coupling."], "caution": "The crystal's structure or ground state is in some doubt; see the notes after the results.", "structure": {"cell": {"a": 10.067, "b": 4.541, "c": 9.256, "beta": 117.59}, "sites": [["Sc", "4i", 0.2484, 0, 0.3787], ["Sc", "4i", 0.2498, 0, 0.8703], ["Mg", "2a", 0, 0, 0], ["Mg", "4i", 0.4974, 0, 0.237], ["Bi", "2c", 0, 0, 0.5]], "relaxed_in": "r²SCAN", "starting_structure": "a calculated one from the Alexandria database"}, "values": {"log_moment_slope_with_log_volume": 0.82, "hydrostatic_bulk_modulus_GPa": 53.6}, "ground_state": {"method": "r²SCAN", "program": "dft", "energy_above_hull_meV_per_atom": 69, "magnetic_order": "antiferromagnetic"}, "notes_on_the_results": {"notes": ["With 2% less and more volume (steps of 0.02 in ln V), and the shape and atoms relaxed, in the same magnetic order, the pressure changes by +1.11 and −1.03 GPa, which is a bulk modulus of 53.6 GPa. Each 1% of volume changes a by 0.30%, b by 0.37% and c by 0.35%, and the angles too.", "The integral of the spin density's size, which is 0.30 μB per atom, changes by −1.66% when squeezed and by +1.62% when stretched, so d ln m/d ln V is 0.82.", "The remaining notes are on the crystal's structure and ground state.", "The crystal's relaxation began in space group R-3m with 8 atoms in the primitive cell, and didn't keep that symmetry.", "Only some starts reach its moments, and DFT often gives such a metal moments that the real one lacks, so this one's may not be real.", "Against the structure on which the magnetic orders were first compared, the lowest one's relaxation strains the crystal by up to 21.6% and shifts atoms by up to 0.07 Å."]}, "run_times": {"this_property": ["r²SCAN relaxation in a fixed cell, 9 runs (16 atoms, 240 k-points, spin-polarised): from 36 s (3 steps) to 92 s (4 steps) on 16 vCPUs, summing to 8.6 min."]}}